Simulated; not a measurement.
{"formula": "Na6CaBr8", "space_group": "Fm-3m", "property": "spin–orbit splittings at the band edges", "method": {"name": "r²SCAN with spin–orbit coupling", "program": "dft", "known_error": "In our tests on 11 semiconductors with no atom heavier than tellurium, r²SCAN's split-off energies were typically 5% under the measured ones (in Carrier and Wei, arXiv:cond-mat/0403409), while its gaps are usually too narrow, and its spin splittings have had only one test against measurement (Sakano et al., arXiv:1205.3005)."}, "notes": ["The bands, and so the gap, were made self-consistent with spin–orbit coupling, with no atom moved.", "The crystal has an inversion, which with time reversal keeps every level twofold, so no band's spins are split.", "The remaining notes are on the crystal's structure and ground state.", "The gap of a halide in r²SCAN+rVV10 is typically 25 to 35% too narrow, by our tests."], "caution": "Some of these results are doubtful; see the notes after them.", "values": {"r²SCAN_gap_without_the_coupling_eV": 5.2, "r²SCAN_gap_with_the_coupling_eV": 5.03, "valence_top_at": "Γ", "conduction_bottom_at": "Γ", "valence_spin_splitting_meV": 0, "valence_spin_splitting_coefficient_α_eV_Å": 0, "conduction_spin_splitting_meV": 0, "conduction_spin_splitting_coefficient_α_eV_Å": 0}, "structure": {"cell": {"a": 11.808}, "sites": [["Na", "24d", 0, 0.25, 0.25], ["Ca", "4a", 0, 0, 0], ["Br", "8c", 0.25, 0.25, 0.25], ["Br", "24e", 0.2441, 0, 0]], "relaxed_in": "r²SCAN+rVV10", "starting_structure": "a calculated one from the Alexandria database"}, "ground_state": {"method": "r²SCAN+rVV10", "program": "dft", "energy_above_hull_meV_per_atom": 1, "magnetic_order": "none"}, "notes_on_the_results": {"notes": ["Without the coupling, the valence edge at Γ is a threefold level. With it, the second pair of levels there lies under 1 meV lower than the first, and the third 338 meV lower. The closest fit to one threefold level has a split-off energy of 338 meV. That doesn't count as a value, since without the coupling another level lies 317 meV lower, and the coupling here may be strong enough to mingle the two.", "Without the coupling, the conduction edge isn't a threefold level that lies clear of the other bands, so it gets no split-off energy."]}, "run_times": {"this_property": ["r²SCAN single point, 2 runs (15 atoms): 6 s (3×3×3 k-mesh) and 8 s (5×5×5 k-mesh) on 4 vCPUs (AMD EPYC).", "r²SCAN single point with band energies, 2 runs (15 atoms, 3×3×3 k-mesh): 7 s (bands at 2 k-points) and 11 s (bands at 22 k-points) on 4 vCPUs (AMD EPYC).", "r²SCAN+SOC single point with band energies (15 atoms, 3×3×3 k-mesh, with a search for the band edges over many further k-points): 8 s on 16 vCPUs (AMD EPYC).", "Together these used 4.3 vCPU-minutes."]}}